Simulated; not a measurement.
{"formula": "RbLi2Mg2F7", "space_group": "I4/mmm", "property": "orbital make-up of the electronic states", "method": {"name": "r²SCAN, with Löwdin's projections of the states", "program": "our DFT code", "known_error": "In our tests on 61 crystals, our DFT code and VASP agreed within 0.05 eV on a centre and 1 point on a share nine times in ten, but another choice of orbitals often changes a share by 10 to 60% of itself, and typically moves a centre by 0.1 eV, or by 0.3 for an early metal's d and 0.7 for a metal's p."}, "notes": ["Our DFT code projects the states on free atoms' orbitals, made orthogonal by Löwdin's method, and our own script averages over energy, so counts and shares are approximate.", "A shell's centre is the mean energy of the middle 80% of its filled states, over all its element's atoms, and its marks are the means around their 10% and 90% points. Its count includes its share of the bonds, so a formally empty shell has one too.", "What a shell has below the lowest energy that is counted, as in the 2s bands of N, O and F, is left out, so its count can be short.", "Energies are from the valence-band top, and states are counted down to −12 eV, or −17 for Rb 4p. A shell may have gaps between its marks, so its centre is a mean and needn't be a level. Weight in a distant band can pull a mark far out, and the centre too.", "The shares of the highest filled and the lowest empty state are means over any states that are degenerate with them. Those within 0.3 eV can differ, since a flatter band nearby can outweigh that state.", "These states are calculated without spin–orbit coupling, which would split Rb 4p.", "The remaining notes are on the crystal's structure and ground state.", "The gap of a halide in r²SCAN is typically 25 to 35% too narrow, by our tests."], "caution": "Some of these results are doubtful; see the notes after them.", "values": {"filled_shells": {"Rb 4p": {"electrons_per_atom": 6.0, "centre_eV": -6.63, "lower_mark_eV": -6.9, "upper_mark_eV": -5.7}, "F 2p": {"electrons_per_atom": 5.8, "centre_eV": -1.43, "lower_mark_eV": -2.8, "upper_mark_eV": -0.5}}, "shares_within_0.3_eV_of_the_valence_band_top_percent": {"F 2p": 99, "the rest": 1}, "shares_within_0.3_eV_of_the_conduction_band_bottom_percent": {"F 2p": 2, "the rest": 98}, "shares_of_the_highest_filled_state_percent": {"F 2p": 100}, "shares_of_the_lowest_empty_state_percent": {"the rest": 100}}, "structure": {"cell": {"a": 4, "c": 16.723}, "sites": [["Rb", "2a", 0, 0, 0], ["Li", "4d", 0, 0.5, 0.25], ["Mg", "4e", 0, 0, 0.3805], ["F", "2b", 0, 0, 0.5], ["F", "4e", 0, 0, 0.263], ["F", "8g", 0, 0.5, 0.1248]], "relaxed_in": "r²SCAN", "starting_structure": "a calculated one from the Alexandria database"}, "ground_state": {"method": "r²SCAN", "program": "our DFT code", "energy_above_hull_meV_per_atom": 16, "magnetic_order": "none"}, "notes_on_the_results": {"notes": ["The highest energy at which Rb 4p holds most of the states is −6.38 eV, and the next band begins 2.55 eV above that.", "The rest of the states lies in shells that aren't named, such as most elements' outer s, or in no orbital, as between the atoms. At the conduction-band bottom it is so large that the named shells are a poor description. Most metals' empty p shells aren't projected on, so their neighbours' counts and shares take in part of that weight."]}, "run_times": {"this_property": ["Our DFT code, r²SCAN single point with density of states (12 atoms, 7×7×7 k-mesh, 14×14×14 k-mesh for the density of states): 18 s on 16 vCPUs (Intel Xeon)."]}}